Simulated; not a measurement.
{"formula": "C11H12ClN3O", "space_group": "P-1", "property": "Bader charges", "method": {"name": "r²SCAN+rVV10, with Bader's analysis of the density", "program": "our DFT code", "known_error": "In our tests on over 100 crystals, our DFT code's and VASP's mean charges of an element differed by 0.01 e in the median, and by about 0.3 e at most, in perchlorates, where our DFT code's match a calculation with all the electrons."}, "notes": ["Sites are numbered by element in the order of the structure's list, and are given only where an element's atoms differ by 0.05 e or more.", "A Bader charge is not an oxidation state: in a salt it's usually smaller, and in an alloy it also counts how the atoms share the space.", "Our own script averages the atoms' charges, and gives any maximum of the density on a bond between two like atoms of a non-metal or metalloid to those atoms.", "The remaining notes are on the crystal's structure and ground state.", "In a crystal of molecules, the gap in r²SCAN+rVV10 was typically 35 to 45% narrower than by G₀W₀ in our tests."], "structure": {"cell": {"a": 7.353, "b": 9.016, "c": 8.856, "alpha": 72.01, "beta": 68.93, "gamma": 77.25}, "sites": [["C", "2i", 0.0029, 0.0602, 0.2821], ["C", "2i", 0.0275, 0.0967, 0.6855], ["C", "2i", 0.0705, 0.5309, 0.2028], ["C", "2i", 0.0784, 0.8128, 0.1993], ["C", "2i", 0.1297, 0.3209, 0.5819], ["C", "2i", 0.1348, 0.1254, 0.1324], ["C", "2i", 0.216, 0.8749, 0.0447], ["C", "2i", 0.2377, 0.0357, 0.0149], ["C", "2i", 0.3289, 0.7947, 0.9212], ["C", "2i", 0.4549, 0.871, 0.7735], ["C", "2i", 0.4713, 0.028, 0.7481], ["H", "2i", -0.0142, 0.4384, 0.2936], ["H", "2i", 0.0399, 0.5572, 0.0849], ["H", "2i", 0.0779, 0.8715, 0.6272], ["H", "2i", 0.1644, 0.2457, 0.1016], ["H", "2i", 0.2082, 0.42, 0.5034], ["H", "2i", 0.2273, 0.4938, 0.1827], ["H", "2i", 0.3193, 0.672, 0.9401], ["H", "2i", 0.3424, 0.6164, 0.5982], ["H", "2i", 0.3742, 0.6411, 0.4111], ["H", "2i", 0.3841, 0.2206, 0.8446], ["H", "2i", 0.432, 0.9036, 0.3639], ["H", "2i", 0.4552, 0.1881, 0.3229], ["O", "2i", 0.2948, 0.6837, 0.5067], ["N", "2i", 0.0104, 0.6691, 0.269], ["N", "2i", 0.1569, 0.1835, 0.5495], ["N", "2i", 0.3666, 0.1032, 0.866], ["Cl", "2i", 0.4319, 0.4457, 0.8025]], "relaxed_in": "r²SCAN+rVV10", "starting_structure": "a measured one from the Crystallography Open Database"}, "values": {"mean_charges_e": {"C": 0.29, "H": 0.23, "O": -1.23, "N": -1.31, "Cl": -0.76}, "charges_of_unlike_sites_e": {"C1": -0.01, "C2": 0.48, "C3": 0.3, "C4": 0.41, "C5": 1.07, "C6": -0.01, "C7": 0.04, "C8": 0.44, "C9": -0.02, "C10": 0.03, "C11": 0.49, "H1": 0.1, "H2": 0.05, "H3": 0.14, "H4": 0.08, "H5": 0.13, "H6": 0.08, "H7": 0.13, "H8": 0.59, "H9": 0.59, "H10": 0.51, "H11": 0.18, "H12": 0.14, "N1": -1.33, "N2": -1.25, "N3": -1.37}, "mean_basin_volumes_Å3": {"C": 9.5, "H": 5.0, "O": 19.6, "N": 13.5, "Cl": 33.2}}, "ground_state": {"method": "r²SCAN+rVV10", "program": "our DFT code", "energy_above_hull_meV_per_atom": 171, "magnetic_order": "none"}, "notes_on_the_results": {"notes": ["The remaining notes are on the crystal's structure and ground state.", "Its volume ends 5% smaller than in the measured structure from which it began. The calculation leaves out thermal and zero-point expansion."]}, "run_times": {"this_property": ["Our DFT code, r²SCAN+rVV10 single point with Bader charges (56 atoms, 80 k-points): 33 s on 16 vCPUs (AMD EPYC)."]}}